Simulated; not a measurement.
{"formula": "C12H18O2S", "space_group": "C2", "property": "band gap", "method": {"name": "HSE06, without phonons or spin–orbit coupling, but for the values that name the coupling", "program": "dft", "known_error": "In our tests on crystals of molecules or rare-gas atoms, HSE06's gap was 2 to 4.6 eV narrower than our G₀W₀'s and 3.8 narrower than one measured band gap, though 0.3 above one edge of absorption."}, "structure": {"cell": {"a": 22.998, "b": 5.913, "c": 9.489, "beta": 114.83}, "sites": [["C", "4c", 0.0082, 0, 0.2771], ["C", "4c", 0.0265, 0.5947, 0.2376], ["C", "4c", 0.0583, 0.8131, 0.3193], ["C", "4c", 0.1068, 0.3847, 0.628], ["C", "4c", 0.1139, 0.8788, 0.2777], ["C", "4c", 0.1377, 0.4745, 0.7905], ["C", "4c", 0.1377, 0.3453, 0.914], ["C", "4c", 0.1663, 0.6881, 0.822], ["C", "4c", 0.1649, 0.4251, 0.0653], ["C", "4c", 0.169, 0.7112, 0.3504], ["C", "4c", 0.1934, 0.7714, 0.973], ["C", "4c", 0.1921, 0.6403, 0.0934], ["H", "4c", -0.01, 0.541, 0.2754], ["H", "4c", 0.0088, 0.0457, 0.8457], ["H", "4c", 0.002, 0.6231, 0.1123], ["H", "4c", 0.033, 0.9412, 0.7039], ["H", "4c", 0.027, 0.1522, 0.3454], ["H", "4c", 0.0574, 0.4457, 0.5687], ["H", "4c", 0.0599, 0.4546, 0.2575], ["H", "4c", 0.0785, 0.7878, 0.4457], ["H", "4c", 0.1054, 0.2004, 0.6267], ["H", "4c", 0.0958, 0.8741, 0.1504], ["H", "4c", 0.1162, 0.1784, 0.8906], ["H", "4c", 0.1321, 0.4394, 0.5593], ["H", "4c", 0.1539, 0.5348, 0.3281], ["H", "4c", 0.1647, 0.1025, 0.4335], ["H", "4c", 0.169, 0.7894, 0.7295], ["H", "4c", 0.1654, 0.3195, 0.1595], ["H", "4c", 0.1934, 0.7394, 0.4758], ["H", "4c", 0.2165, 0.9358, -0.0023], ["O", "4c", 0.1358, 0.1034, 0.3222], ["O", "4c", 0.2194, 0.0648, 0.6241], ["S", "4c", 0.2324, 0.7456, 0.2865]], "relaxed_in": "r²SCAN+rVV10", "starting_structure": "a measured one from the Crystallography Open Database"}, "values": {"band_gap_eV": 4.59, "gap_type": "direct", "valence_top_at": "Γ", "conduction_bottom_at": "Γ", "least_direct_gap_eV": 4.59, "band_gap_with_spin_orbit_eV": 4.59}, "ground_state": {"method": "r²SCAN+rVV10", "program": "dft", "energy_above_hull_meV_per_atom": 137, "band_gap_eV": 3.59, "magnetic_order": "none"}, "notes_on_the_results": {"notes": ["Spin–orbit coupling doesn't change the gap in r²SCAN on this structure, and so is taken not to change HSE06's.", "The remaining notes are on the crystal's structure and ground state.", "Its volume ends 6% smaller than in the measured structure from which it began. The calculation leaves out thermal and zero-point expansion."]}, "run_times": {"this_property": ["HSE06 single point with band energies (66 atoms, 10 k-points, bands at 4 k-points): 24 s on 16 vCPUs (AMD EPYC).", "r²SCAN single point, 2 runs (66 atoms): 9 s (16 k-points) and 37 s (64 k-points) on 16 vCPUs (Intel Xeon).", "r²SCAN single point with band energies, 2 runs (66 atoms, 16 k-points): 29 s (bands at 27 k-points) and 31 s (bands at 48 k-points) on 16 vCPUs (Intel Xeon).", "r²SCAN+SOC single point with band energies (66 atoms, 16 k-points, with a search for the band edges over many further k-points): 2.2 min on 16 vCPUs (Intel Xeon).", "Together these used 70 vCPU-minutes.", "Of these, the runs added for a study of the band edges with spin–orbit coupling (methods run: r²SCAN, r²SCAN+SOC) used 63 vCPU-minutes.", "A calculation may also rest on runs that weren't added for it."]}}